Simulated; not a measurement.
{"formula": "LaTe", "space_group": "Fm-3m", "property": "surface energy and work function", "of": {"face": "(1 1 0)", "termination": "half a plane of LaTe, with LaTe at 2.29 Å beneath it as cut"}, "method": {"name": "r²SCAN+rVV10 on a slab", "program": "dft", "known_error": "In our r²SCAN tests, work functions were 0.2 eV too low on average and up to 0.7 (37 faces of 16 crystals), and five elements' mean surface energies within 21% of measurement; compounds' are untested."}, "notes": ["The surface stress is rough: in our test on one face of a metal, it went from 0.8 to 1.9 N/m with the mesh and the thickness.", "The cut leaves half of one plane on each side, and a face that ends in a whole plane can have very different values.", "The cut breaks 13.5 La–Te (3.23 Å) bonds per nm², for the two new faces together.", "The slab is bare and stoichiometric. A learned potential (PET-OMat) chose its cut and starting positions, from which r²SCAN+rVV10 relaxed it. A reconstruction may have been missed, and no other thickness was tried.", "The values leave out spin–orbit coupling."], "values": {"surface_energy_J_per_m2": 0.83, "work_function_eV": 2.77, "tensile_surface_stress_averaged_over_directions_N_per_m": 0.8, "outer_atoms_move_out_from_slab_middle_A": {"La": -0.39, "Te": 0.17}}, "structure": {"cell": {"a": 6.462}, "sites": [["La", "4a", 0, 0, 0], ["Te", "4b", 0.5, 0.5, 0.5]], "relaxed_in": "r²SCAN+rVV10", "starting_structure": "a measured one from the Crystallography Open Database", "slab": {"atoms": 28, "thickness_A": 16.0, "surface_cell": {"a": 6.46, "b": 9.14, "gamma": 90.0}}}, "ground_state": {"method": "r²SCAN+rVV10", "program": "dft", "energy_above_hull_meV_per_atom": 0, "magnetic_order": "none"}, "notes_on_the_results": {"notes": ["Another cut of this face gives 0.91 J/m²."]}, "run_times": {"this_property": ["The learned potential PET-OMat, first guess at the structure, which DFT may not use (2 atoms): 12 s on 4 vCPUs (AMD EPYC).", "The learned potential PET-OMat, screening and relaxations of candidate slabs, 3 runs (at most 112 atoms): from 23 s (1 face) to 39 s (8 faces) on 16 vCPUs, summing to 85 s.", "r²SCAN+rVV10 relaxation in a fixed cell (10 atoms, 64 k-points, cell with vacuum, 4 steps): 39 s on 4 vCPUs (Intel Xeon Platinum 8488C).", "r²SCAN+rVV10 relaxation in a fixed cell, 5 runs (cell with vacuum): from 10 s (8 atoms, 64 k-points, 5 steps) to 45 s (28 atoms, 24 k-points, 4 steps) on 16 vCPUs, summing to 2.1 min.", "r²SCAN+rVV10 single point, 7 runs: from 25 s (2 atoms, 2,592 k-points) to 1.8 min (4 atoms, 1,566 k-points) on 4 vCPUs (Intel Xeon), summing to 6.3 min.", "r²SCAN+rVV10 single point, 4 runs (cell with vacuum): from 13 s (14 atoms, 108 k-points) to 45 s (28 atoms, 54 k-points) on 16 vCPUs, summing to 1.7 min.", "Together these used 1.9 vCPU-hours.", "These runs were for 6 cuts of its faces together."]}}